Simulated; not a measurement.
{"formula": "Rb6CuF12", "space_group": "R-3", "property": "relaxed structure and formation energy", "method": {"name": "r²SCAN", "program": "dft", "known_error": "On oxides and halides in our tests, it missed measured formation enthalpies by 0.07 eV per atom and volumes by 1% on average. Its competing phases and elements may have used any of our builds. Put on one zero, their energies agreed within 0.13 meV per atom in nine of ten, but about one magnetic run in fifty ended in another state."}, "notes": ["The hull is built from a list of measured and predicted phases of these elements, in the same method. Most of those were relaxed by a learned potential and then loosely by DFT, which in a few left the potential's cell as it was.", "In our tests the cohesive energies of 22 transition metals missed by 0.4 eV per atom on average, and a compound carries its elements' errors in proportion.", "A label such as F1 counts that element's sites, in the structure's order.", "The formation energy is relative to bcc Rb, fcc Cu and F₂ molecules.", "Our list of phases has no other structure of this formula, so none was compared.", "r²SCAN can choose the wrong magnetic order, or give one to a crystal that really has none."], "caution": "Some of these results are doubtful; see the notes after them.", "values": {"formation_energy_eV_per_atom": -2.249, "energy_above_hull_meV_per_atom": 58, "cohesive_energy_eV_per_atom": 3.25, "band_gap_eV": 0.85, "gap_is_direct": false, "least_direct_gap_eV": 0.88, "density_g_per_cm3": 3.41, "volume_Å3_per_atom": 20.61, "magnetic_order": "ferrimagnetic", "kind_of_order_is_decided_in_this_method": false, "net_moment_μB_per_formula_unit": 1.0, "dimensions_of_bonding": 3, "is_polar": false, "nearest_neighbours_Å": {"Cu–F": 1.91, "F–F": 1.97, "Rb–F": 2.75}, "neighbours": {"Rb": "7 F at 2.75 to 2.88 Å", "Cu": "6 F at 1.91 Å [CuF₆ octahedron]", "F1": "1 F at 1.97 Å and 4 Rb at 2.77 to 2.87 Å", "F2": "1 Cu at 1.91 Å and 3 Rb (1 at 2.75, 1 at 2.78 and 1 at 2.88 Å)"}, "shortest_distances_of_other_pairs_Å": {"Rb–Cu": 3.84, "Rb–Rb": 3.84}, "lowest_mixture_of_other_formulas": [{"formula": "Rb3CuF6", "space_group": "I4/m", "share_of_atoms": 0.526, "formation_energy_eV_per_atom": -2.548, "structure_is_from": "Alexandria"}, {"formula": "RbF2", "space_group": "I4/mmm", "share_of_atoms": 0.474, "formation_energy_eV_per_atom": -2.038, "structure_is_from": "Alexandria"}], "energy_above_that_mixture_meV_per_atom": 58}, "structure": {"cell": {"a": 11.247, "c": 10.724}, "sites": [["Rb", "18f", 0.1009, 0.2742, 0.6657], ["Cu", "3a", 0, 0, 0], ["F", "18f", 0.1023, 0.2743, 0.3981], ["F", "18f", 0.0273, 0.1522, 0.8998]], "relaxed_in": "r²SCAN", "before_relaxation": {"source": "a guess, made by putting other elements into a known structure and scaling its cell", "space_group": "R-3", "cell": {"a": 11.376, "c": 10.989}, "sites": [["Rb", "18f", 0.0564, 0.2577, 0.6455], ["Cu", "3a", 0, 0, 0], ["F", "18f", 0.0537, 0.2388, 0.4017], ["F", "18f", 0.062, 0.1955, 0.8891]]}}, "notes_on_the_results": {"notes": ["A learned potential took the first steps in at least one of the crystal's relaxations, and DFT finished the one that gave this structure. No distortion of lower symmetry was looked for, except any that an order of spins or orbitals brings, so the crystal may be unstable against one.", "The crystal's relaxation moved far from the starting structure.", "The magnetic order is undecided, since the lowest states are too close to rank with confidence.", "The band gap is indirect, from the zone-boundary point k = (0.5, 0, 0.5) to the zone-boundary point k = (0, 1, 0.5). Both edges of the gap belong to the minority spin. The least direct gap within one spin lies at the zone-boundary point k = (0, 1, 0.5). Here k is in the reciprocal axes of the conventional cell.", "Without a U, the gap in r²SCAN of a compound with moments on an open d shell can be several times too narrow."]}, "run_times": {"relaxation_and_ground_state": ["The learned potential PET-MAD, first guess at the structure, which DFT may not use (19 atoms): 21 s on 4 vCPUs (AMD EPYC).", "r²SCAN single point, 3 runs (19 atoms): from 17 s (54 k-points, light settings) to 37 s (3×3×3 k-mesh, spin-polarised) on 4 vCPUs (Intel Xeon), summing to 79 s.", "r²SCAN single point, 10 runs (spin-polarised): from 11 s (19 atoms, 54 k-points, light settings) to 2.2 min (76 atoms, 16 k-points, light settings) on 16 vCPUs (Intel Xeon), summing to 5.5 min.", "r²SCAN relaxation (19 atoms, 100 k-points, spin-polarised, 12 steps): 4.5 min on 16 vCPUs (Intel Xeon).", "r²SCAN relaxation (19 atoms, 54 k-points, spin-polarised, 7 steps): 22 s on 16 vCPUs (Intel Xeon).", "r²SCAN single point, 31 runs (spin-polarised): from 20 s (19 atoms, 16 k-points, light settings) to 5.2 min (19 atoms, 4×4×4 k-mesh, light settings) on 4 vCPUs (Intel Xeon), summing to 45 min.", "r²SCAN single point (38 atoms, 64 k-points, spin-polarised): 3.7 min on 16 vCPUs (Intel Xeon).", "r²SCAN relaxation (19 atoms, 54 k-points, spin-polarised, 2 steps): 81 s on 4 vCPUs (Intel Xeon).", "r²SCAN single point with band energies, 2 runs (19 atoms, 128 k-points, spin-polarised): 1.8 min (bands at 70 k-points) and 2.4 min (bands at 61 k-points) on 4 vCPUs (Intel Xeon).", "Together these used 7.2 vCPU-hours."]}}